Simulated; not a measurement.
{"formula": "CaMg2Bi2", "space_group": "P-3m1", "property": "electric field gradients and quadrupole couplings", "method": {"name": "r²SCAN+rVV10", "program": "dft", "known_error": "In our tests on 74 crystals, 83 quadrupole couplings of various elements lay typically 10% from the measured ones, and within 25% four times in five, though small ones can be far off."}, "notes": ["The gradients are for atoms at rest. Vzz is the tensor's principal value of largest size. A coupling is the size of eQVzz/h, for the isotope's tabulated quadrupole moment Q (Stone, IAEA, INDC(NDS)-0833, 2021, and for Bi arXiv:2503.19488). The gradients are calculated with harder PAW data than usual, which can change the gradients at elements other than Bi by about a tenth.", "Spin–orbit coupling is left out, which can move the gradients at and beside Bi. In our tests it moved some heavy elements' by next to nothing, and Bi's in Bi₂Se₃ by over half.", "The remaining notes are on the crystal's structure and ground state.", "The ground state's two gaps alone don't show whether spin–orbit coupling has inverted the bands.", "Without spin–orbit coupling, the gap in r²SCAN+rVV10 of a compound of Pb, Bi or Po can be far wider than the real one, as it is in PbTe and Bi₂Te₃.", "With spin–orbit coupling a gap in r²SCAN+rVV10 is usually too narrow, unless the bands are inverted, so it needn't be nearer the real one than the gap without."], "values": {"sites": {"Ca": {"Vzz_1e21_V_per_m2": -0.021, "asymmetry": 0.0, "isotope": "43Ca", "quadrupole_coupling_size_MHz": 0.02, "highest_NQR_line_MHz": 0.004}, "Mg": {"Vzz_1e21_V_per_m2": -0.043, "asymmetry": 0.0, "isotope": "25Mg", "quadrupole_coupling_size_MHz": 0.205, "highest_NQR_line_MHz": 0.062}, "Bi": {"Vzz_1e21_V_per_m2": 4.72, "asymmetry": 0.0, "Vzz_axis": "along c (towards a neighbouring Mg)", "isotope": "209Bi", "quadrupole_coupling_size_MHz": 48.1, "highest_NQR_line_MHz": 8.02}}}, "structure": {"cell": {"a": 4.735, "c": 7.652}, "sites": [["Ca", "1a", 0, 0, 0], ["Mg", "2d", "1/3", "2/3", 0.3715], ["Bi", "2d", "1/3", "2/3", 0.7591]], "relaxed_in": "r²SCAN+rVV10", "starting_structure": "a measured one from the Crystallography Open Database"}, "ground_state": {"method": "r²SCAN+rVV10", "program": "dft", "energy_above_hull_meV_per_atom": 0, "magnetic_order": "none"}, "notes_on_the_results": {"notes": ["By Löwdin's projections, Bi's p orbital along the axis of Vzz holds 1.56 electrons, and the two across it 1.58 each on average. These counts move charge from anions to cations, so they compare only between sites with like neighbours, and to about 0.03 electron. So small an imbalance says little about the gradient."]}, "run_times": {"this_property": ["r²SCAN+rVV10 single point with electric field gradients (5 atoms, 288 k-points, 800 eV cutoff): 8 s on 4 vCPUs (AMD EPYC).", "r²SCAN+rVV10 single point (5 atoms, 288 k-points): 5 s on 4 vCPUs (AMD EPYC).", "Together these used 52 vCPU-seconds."]}}